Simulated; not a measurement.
{"formula": "Hf2RhIn", "space_group": "P4/mmm", "property": "plasma frequency and Fermi velocity", "method": {"name": "r²SCAN", "program": "The DFT code and BoltzTraP2 26.3.1", "known_error": "In our tests on 28 metals, its plasma frequencies missed the measured ones by 13% in the median and were mostly too high, most of all in the magnets Fe and FeSn, at 1.7 and 2.6 times the measured."}, "notes": ["BoltzTraP2 interpolated the bands from 330 irreducible k-points. The sums over the Fermi surface are at 300 K, without spin–orbit coupling. The plasma frequency is Drude's, unscreened. All electrons are taken to have one mean free path λ, which isn't calculated. Correlations that make electrons heavier are left out.", "These are the figures of the magnetic order that is given, and can change much with that order."], "caution": "The crystal's structure or ground state is in some doubt; see the notes after the results.", "values": {"plasma_frequency_eV": 3.65, "rms_fermi_velocity_1e5_m_per_s": 3.92, "resistivity_times_mean_free_path_1e-16_ohm_m2": 15.4, "lowest_plasma_frequency_eV": 3.58, "highest_plasma_frequency_eV": 3.81, "resistivity_times_mean_free_path_along_best_axis_1e-16_ohm_m2": 15.2, "resistivity_times_mean_free_path_along_worst_axis_1e-16_ohm_m2": 15.8}, "structure": {"cell": {"a": 3.057, "c": 8.271}, "sites": [["Hf", "2g", 0, 0, 0.2179], ["Rh", "1c", 0.5, 0.5, 0], ["In", "1d", 0.5, 0.5, 0.5]], "relaxed_in": "r²SCAN", "starting_structure": "a calculated one from the Alexandria database"}, "ground_state": {"method": "r²SCAN", "program": "dft", "energy_above_hull_meV_per_atom": 104, "magnetic_order": "antiferromagnetic"}, "notes_on_the_results": {"notes": ["The plasma frequency is 3.58 eV in the ab plane and 3.81 along c, with a root mean square of 3.65. On their own k-mesh, these sums have 0.64 states per eV and atom at the Fermi level.", "The resistivity times λ is 15.2 × 10⁻¹⁶ Ω m² in the ab plane and 15.8 along c, with a harmonic mean of 15.4.", "The remaining notes are on the crystal's structure and ground state.", "DFT often gives a metal weak moments that the real one lacks, so this one's may not be real."]}, "run_times": {"this_property": ["r²SCAN single point with band energies, 5 runs (8 atoms, 1,350 k-points, spin-polarised): from 16 s (bands at 144 k-points) to 55 s (bands at 320 k-points) on 16 vCPUs, summing to 2.6 min.", "BoltzTraP2, band interpolation and Boltzmann transport, 3 runs (8 atoms): from 9 s (14 bands, 63 irreducible k-points) to 12 s (14 bands, 330 irreducible k-points) on 4 vCPUs (Intel Xeon), summing to 31 s.", "Together these used 44 vCPU-minutes."]}}